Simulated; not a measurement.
{"title": "A matched pair for the selective deposition of HfO₂: HfCp₂Cl₂, with SiMe₂(NMe₂)₂ as the inhibitor, on Cu(111) and on HfO₂", "precursor": "HfCp₂Cl₂ [dichlorobis(cyclopentadienyl)hafnium]", "inhibitor": "SiMe₂(NMe₂)₂ [bis(dimethylamino)dimethylsilane]", "co-reactant": "H₂O [water]", "series": ["Selective deposition: each precursor, after SiMe₂(NMe₂)₂ [bis(dimethylamino)dimethylsilane], on two surfaces. The first is bare Cu(111), and the second is amorphous HfO₂ with 6.7 OH per nm²", "Selective deposition: HfCp₂Cl₂ [dichlorobis(cyclopentadienyl)hafnium], after each inhibitor, on two surfaces. The first is bare Cu(111), and the second is amorphous HfO₂ with 6.7 OH per nm²"], "method": "Plane-wave PAW DFT, on periodic slabs. Learned potentials quenched any glass and proposed the poses and paths, and r²SCAN+rVV10 refined the lowest, so it gives the structures, bond lengths and charges. The other functionals' energies are single points on those structures, with hybrids only where the slab has a gap. A lower pose or path may exist, and only a few sorts of first reaction were searched. On a layer those were up to three sorts at what is left of the surface, and one attack on the inhibitor.", "known_errors": "Such calculations failed our test of whether they predict a measured selectivity. A kinetic rule, which we fixed beforehand, turned their energies into a call of growth on one surface, on the other, or with no selectivity. It was right for 22 of 50 published cases (44%), where always saying “no selectivity” is right for 25. Of the 25 selective cases it got 6 and had 3 backwards, and it called 9 of the other 25 selective. Where all the functionals agreed it was right for 19 of 38. On 24 further cases it got 11, as does that same guess. This tests the slabs, the energies and that rule together, and says nothing of any one energy's accuracy. The simpler comparisons of rates that are given here weren't tested themselves, and neither they nor the methods' agreement should be read as a forecast of whether or where a film grows. Each surface is one small, ideal patch, which is taken to stay as it is. A rate is that of the most reactive site that was found, however scarce, so a face with few such sites can seem as reactive as one with many. Steps, grain boundaries, dirt, later reactions, the precursor's decomposition in the gas and the growth of nuclei are left out, so a ratio of first steps' rates isn't a film's selectivity. This method's transition states missed our check against measurements: r²SCAN+rVV10 put 18 of 19, mostly of small molecules on silicon and metals, lower against the gas than experiments do, and was off by 0.38 eV on average (76% of their mean size, or 3.7 decades in a rate at 250 °C), and rev-vdW-DF2 by 0.30 eV (59%). A second check judged r²SCAN+rVV10's mean errors by pass marks that we fixed beforehand. Its measurements are mostly of small molecules, and its desorptions mostly of weakly bound ones, near 200 K. The 55 free-energy barriers to desorption from metals were 22% off, mostly too high, which passes, but is no better than guessing one value for all (rev-vdW-DF2 was 30% off, mostly too low, and misses). Without Au and Ag r²SCAN+rVV10's error is 32%, which would miss. The 31 on bare oxides and graphite were 18% off, which passes (rev-vdW-DF2 was 29% off, and misses). The 20 prefactors of desorption were 1.5 decades off, mostly too high, which only just passes, but is no better than guessing one value for all. The 16 free-energy barriers to a first reaction on metals were 26% off, mostly too low, which misses (rev-vdW-DF2 was 26% off, mostly too low, and misses). The 14 free-energy barriers to a layer's decomposition on metals were 51% off, mostly too high, which misses, and is no better than guessing one value for all (rev-vdW-DF2 was 50% off, and misses). The worst was four times too high, in a perfect layer that left its fragments no free site, and 3 more layers gave no value. The 10 chances that a precursor reacts at a collision were 4.2 decades off, too high in 8, which misses, and is no better than guessing one value for all (rev-vdW-DF2 was 4.0 decades off, too high in 8, and misses). About half of those references are our estimates from the dose that saturates a face, whereas the calculation is for its best site. The 12 chances that H₂ or CH₄ reacts at a collision with a metal were 1.6 decades off, too high in 12, which passes (rev-vdW-DF2 was 1.0 decades off, too high in 10, and passes). The 43 full layers' densities were 27% off, which misses. On metals the outcome was right for 42 of 43 molecules that react on heating, and 18 of 27 that leave whole, which misses. Another 5 of its slowest cases hadn't ended. No rate was checked for a precursor of Mo, Ru or Hf, on a native oxide, or for any precursor on a layer.", "definitions": "Energies are electronic ones, in eV, with no zero-point term. A binding energy, a top and a reaction energy count from the surface and the molecule apart, and are negative where they lie lower. A reaction's top is its highest saddle, or what stands in for one, and its products may lie higher still. Its barrier is that top above the whole molecule's bound state, as it's given. No barrier was searched between that state and the gas or a path's start, so the desorption barrier is taken as the binding's size. A reaction's values are those of the site where its path was followed, and its product may lie lower at another. A table of the fastest reaction's rates takes each method's own fastest at each temperature. But on a layer each reaction's way in from the gas was followed too, and gives the top where it's the harder step. A layer's loss counts from the intact layer, with any co-reactant apart. It's that of one of the better-held molecules, so a weaker one may go sooner, and the last ones later. A method that has no value for it is given r²SCAN+rVV10's in the fates. Those and the uptakes are a freshly dosed layer's, before any co-reactant. A star marks what is bound to the surface, and ·H a molecule or ligand that has taken up a hydrogen.", "rates": {"about": "Rates are by transition-state theory, from each named method's energies on r²SCAN+rVV10's structures, with a value for each temperature. The spread is the range of the methods' logarithms. rev-vdW-DF2 and optB88-vdW are close kin, so their agreement shows little. Gases are ideal, with their translation, rigid rotation, symmetry number and spin. Calculated vibrations are r²SCAN+rVV10's harmonic ones, of the whole molecule and of the surface's light atoms that it engages. A small imaginary one counts as real, and any under 50 cm⁻¹ is raised to that. Estimated vibrations come from a rule of ours, which turns a gas's rigid motions into soft vibrations and is fitted to calculated ones, so their prefactors are only typical ones. On 919 calculated states, most of them outside that fit, it misses the free energy's thermal part by 12% on average (about 13-fold in a rate at 280 °C), and by far more with bulky ligands, so it's shifted to match a like calculated state where there is one. For a bulky precursor that is bonded or reacting on an insulator's layer, that shift instead comes from fits of ours to how tightly its structure is held, made on about 4,000 calculated states. With each face left out in turn, they miss those states' thermal part by 5% on average (about threefold in a rate at 250 °C). They're less sure in the most crowded states, and at a top that is no saddle. Every site is taken to cover 0.2 nm², to match the calculated one, to ignore its neighbours and to trap each molecule that strikes it while it's empty. Desorption follows from that by detailed balance. “At once” marks a constant over kT/h, about 10¹³ s⁻¹, where this theory fails and no spread is given. A reaction's rate is how fast an unreacted site is converted for good, if that were its only reaction. A product can fall back until its by-product leaves, or until a further step uses it up, which is assumed to take a second. Only the time that a site spends unreacted is counted, so a rate can exceed that step's. A layer's group that leaves as a molecule counts as lost only once it's in the gas. An H atom that splits off an arriving molecule on a metal is assumed not to return. The rate includes the wait for a molecule, so it can't exceed the collisions, and methods that all reach that limit may still differ on the barrier. Tunnelling, other conformers and a weakly bound molecule's free gliding are left out, so the spread isn't the whole error. These are single steps on an ideal face, and not rates of growth.", "celsius": [150, 250, 350], "pressures_Pa": {"precursor": 10, "inhibitor": 100, "co-reactant": 100}}, "surfaces": {"Cu(111)": {"is": "bare Cu(111)", "work_function_eV": {"r²SCAN+rVV10": 4.93}}, "HfO₂": {"is": "amorphous HfO₂ with 6.7 OH per nm²", "note": "This is one patch of 1.2 nm² of one glass, whose sites differ from each other and from other patches'.", "slab's_band_edges_from_the_vacuum_eV": {"r²SCAN+rVV10": {"highest_filled": -5.69, "lowest_empty": -1.4}, "HSE06-D3(BJ)": {"highest_filled": -6.39, "lowest_empty": -1.07}}}}, "precursor_on_the_clean_surfaces": {"Cu(111)": {"cell": "0.88 nm², 64 atoms before the gas, 4×4 k-points and 510 eV", "whole_molecule": {"held_by": "1 bond between its Cl and the face's Cu", "shortest_distances_Å": {"its Cl to the face's Cu": 2.51}, "bader_charge_of_the_bound_molecule_e": -0.02, "binding_energy_eV": {"r²SCAN+rVV10": -1.0, "rev-vdW-DF2": -0.75, "optB88-vdW": -0.94, "spread": "0.25 eV (25%)"}, "vibrations": "calculated", "desorption": {"log10_prefactor_per_second_at_250_C": 17.2, "log10_rate_constant_per_second": {"r²SCAN+rVV10": [6.4, 8.5, 9.9], "rev-vdW-DF2": [9.3, 10.9, 11.9], "optB88-vdW": [7.2, 9.1, 10.4], "spread": [2.9, 2.4, 2.0]}}}, "fastest_reaction_by_r²SCAN+rVV10_at_250_C": {"equation": "HfCp₂Cl₂ → C₁₀H₉Cl₂Hf* + H*, by C–H scission", "doubts": ["Some of these results are doubtful; see the notes after them."], "sort": "scission of one of its C–H bonds", "lengths_at_its_top_Å": {"C–H, parting": 1.64}, "bader_charge_of_the_gas's_atoms_at_its_end_e": -0.86, "reaction_energy_eV": {"r²SCAN+rVV10": -0.9, "rev-vdW-DF2": -0.19, "optB88-vdW": -0.17, "spread": "0.73 eV (81%)"}, "vibrations": "calculated", "log10_prefactor_per_second_at_250_C": 12.1, "notes_on_the_results": {"doubts": ["By r²SCAN+rVV10 at 250 °C its H could return within a second, so its rate holds only if that H is carried off."]}}, "other_reactions": [{"equation": "HfCp₂Cl₂ → Hf(C₅H₅)₂Cl* + Cl*", "r²SCAN+rVV10": {"reaction_energy_eV": -0.88}, "notes_on_the_results": {"doubts": ["At 250 °C its product mostly falls back."]}}, {"equation": "HfCp₂Cl₂ → Hf(C₅H₅)Cl₂* + C₅H₅*", "doubts": ["Some of these results are doubtful; see the notes after them."], "r²SCAN+rVV10": {"reaction_energy_eV": -1.23}, "notes_on_the_results": {"doubts": ["At 250 °C its product mostly falls back.", "A stretch of its way has no located saddle, and a higher one may lie there.", "One of its bonds parts where no saddle was located, so its saddle is that of another stage.", "On its path the molecule comes near its periodic image, so the values include that contact."]}}]}, "HfO₂": {"cell": "1.19 nm², 105 atoms before the gas, 1×1 k-points and 540 eV", "whole_molecule": {"held_by": "1 hydrogen bond between its Cl and the face's H", "shortest_distances_Å": {"its Cl to the face's H": 2.49}, "bader_charge_of_the_bound_molecule_e": 0.0, "binding_energy_eV": {"r²SCAN+rVV10": -1.34, "rev-vdW-DF2": -1.17, "optB88-vdW": -1.5, "HSE06-D3(BJ)": -1.7, "ωB97M-V": -1.51, "spread": "0.53 eV (40%)"}, "vibrations": "calculated", "desorption": {"log10_prefactor_per_second_at_250_C": 17.6, "log10_rate_constant_per_second": {"r²SCAN+rVV10": [2.9, 5.8, 7.7], "rev-vdW-DF2": [5.0, 7.4, 9.0], "optB88-vdW": [1.0, 4.2, 6.3], "HSE06-D3(BJ)": [-1.3, 2.3, 4.8], "ωB97M-V": [0.9, 4.1, 6.3], "spread": [6.3, 5.1, 4.2]}}}, "fastest_reaction_by_r²SCAN+rVV10_at_250_C": {"equation": "O–H* + HfCp₂Cl₂ → O–Hf(C₅H₅)₂Cl* + HCl", "sort": "exchange of its Cl with the face's O–H", "lengths_at_its_top_Å": {"O–H, parting": 2.23, "H–Cl, forming": 1.3, "Hf–O, forming": 1.94}, "reaction_energy_with_the_by_product_in_the_gas_eV": {"r²SCAN+rVV10": -0.27, "rev-vdW-DF2": -0.13, "optB88-vdW": -0.38, "HSE06-D3(BJ)": -0.49, "ωB97M-V": -0.35, "spread": "0.36 eV (133%)"}, "desorption_barrier_of_the_by_product_eV": {"r²SCAN+rVV10": 0.51, "rev-vdW-DF2": 0.46, "optB88-vdW": 0.53, "HSE06-D3(BJ)": 0.53, "ωB97M-V": 0.43, "spread": "0.10 eV (20%)"}, "vibrations": "calculated", "log10_prefactor_per_second_at_250_C": 13.4}, "other_reactions": [{"equation": "HfCp₂Cl₂ → Hf(C₅H₅)₂Cl* + Cl*", "doubts": ["Some of these results are doubtful; see the notes after them."], "r²SCAN+rVV10": {"reaction_energy_eV": -1.45}, "notes_on_the_results": {"doubts": ["At 250 °C its product mostly falls back.", "Another proposed path, which might be lower, came to nothing in DFT."]}}, {"equation": "O–H* + HfCp₂Cl₂ → O–Hf(C₅H₅)Cl₂* + CpH", "r²SCAN+rVV10": {"reaction_energy_with_the_by_product_in_the_gas_eV": -1.41}}, {"equation": "HfCp₂Cl₂ → HfC₁₀H₁₀Cl* + Cl*", "doubts": ["Some of these results are doubtful; see the notes after them."], "r²SCAN+rVV10": {"reaction_energy_eV": -1.44}, "notes_on_the_results": {"doubts": ["At 250 °C its product mostly falls back.", "One of its bonds parts where no saddle was located, so its saddle is that of another stage."]}}]}}, "inhibitor_on_the_clean_surfaces": {"Cu(111)": {"cell": "0.88 nm², 64 atoms before the gas, 4×4 k-points and 510 eV", "whole_molecule": {"held_by": "no bond or hydrogen bond, going by distances", "shortest_distances_Å": {"its N to the face's Cu": 2.35}, "its_most_stretched_bond": "Si–N, by 3%", "bader_charge_of_the_bound_molecule_e": 0.01, "binding_energy_eV": {"r²SCAN+rVV10": -1.16, "rev-vdW-DF2": -0.77, "optB88-vdW": -0.94, "spread": "0.39 eV (34%)"}, "vibrations": "calculated", "desorption": {"log10_prefactor_per_second_at_250_C": 19.7, "log10_rate_constant_per_second": {"r²SCAN+rVV10": [6.9, 9.4, 11.0], "rev-vdW-DF2": [11.5, "at once", "at once"], "optB88-vdW": [9.5, 11.5, 12.8], "spread": [4.6, null, null]}}}, "fastest_reaction_by_r²SCAN+rVV10_at_250_C": {"equation": "SiMe₂(NMe₂)₂ → C₆H₁₇N₂Si* + H*, by C–H scission", "doubts": ["Some of these results are doubtful; see the notes after them."], "sort": "scission of one of its C–H bonds", "lengths_at_its_top_Å": {"C–H, parting": 1.96}, "bader_charge_of_the_gas's_atoms_at_its_end_e": -0.38, "reaction_energy_eV": {"r²SCAN+rVV10": -0.47, "rev-vdW-DF2": -0.07, "optB88-vdW": -0.18, "spread": "0.40 eV (85%)"}, "vibrations": "calculated", "log10_prefactor_per_second_at_250_C": 14.9, "notes_on_the_results": {"doubts": ["By r²SCAN+rVV10 at 250 °C its H could return within a second, so its rate holds only if that H is carried off.", "Its reaction energy is that of a lower form of the product, to which no way was calculated."]}}, "other_reactions": [{"equation": "SiMe₂(NMe₂)₂ → SiMe₂(NMe₂)* + NMe₂*", "doubts": ["Some of these results are doubtful; see the notes after them."], "r²SCAN+rVV10": {"reaction_energy_eV": -0.65}, "notes_on_the_results": {"doubts": ["At 250 °C its product mostly falls back.", "Another proposed path, which might be lower, came to nothing in DFT.", "On its path the molecule comes near its periodic image, so the values include that contact.", "Its reaction energy is that of a lower form of the product, to which no way was calculated."]}}]}, "HfO₂": {"cell": "1.19 nm², 105 atoms before the gas, 1×1 k-points and 540 eV", "whole_molecule": {"held_by": "1 bond between its N and the face's Hf", "shortest_distances_Å": {"its N to the face's Hf": 2.64}, "its_most_stretched_bond": "Si–N, by 5%", "bader_charge_of_the_bound_molecule_e": 0.03, "binding_energy_eV": {"r²SCAN+rVV10": -1.23, "rev-vdW-DF2": -0.95, "optB88-vdW": -1.27, "HSE06-D3(BJ)": -1.35, "ωB97M-V": -1.39, "spread": "0.44 eV (36%)"}, "vibrations": "calculated", "desorption": {"log10_prefactor_per_second_at_250_C": 19.9, "log10_rate_constant_per_second": {"r²SCAN+rVV10": [6.8, 9.3, 11.0], "rev-vdW-DF2": [10.1, 12.0, "at once"], "optB88-vdW": [6.4, 9.0, 10.7], "HSE06-D3(BJ)": [5.3, 8.1, 10.0], "ωB97M-V": [5.0, 7.8, 9.7], "spread": [5.1, 4.2, null]}}}, "fastest_reaction_by_r²SCAN+rVV10_at_250_C": {"equation": "O–H* + SiMe₂(NMe₂)₂ → O–SiMe₂(NMe₂)* + HNMe₂", "sort": "exchange of its NMe₂ with the face's O–H", "lengths_at_its_top_Å": {"O–H, parting": 1.02, "H–N, forming": 1.61, "Si–O, forming": 2.42}, "reaction_energy_with_the_by_product_in_the_gas_eV": {"r²SCAN+rVV10": -1.39, "rev-vdW-DF2": -1.27, "optB88-vdW": -1.4, "HSE06-D3(BJ)": -1.47, "ωB97M-V": -1.35, "spread": "0.20 eV (14%)"}, "desorption_barrier_of_the_by_product_eV": {"r²SCAN+rVV10": 0.76, "rev-vdW-DF2": 0.74, "optB88-vdW": 0.87, "HSE06-D3(BJ)": 0.85, "ωB97M-V": 0.75, "spread": "0.13 eV (17%)"}, "vibrations": "calculated", "log10_prefactor_per_second_at_250_C": 11.0}, "other_reactions": [{"equation": "SiMe₂(NMe₂)₂ → SiMe₂(NMe₂)* + NMe₂*", "doubts": ["Some of these results are doubtful; see the notes after them."], "r²SCAN+rVV10": {"reaction_energy_eV": -0.83}, "notes_on_the_results": {"doubts": ["At 250 °C its product mostly falls back.", "Its reaction energy is that of a lower form of the product, to which no way was calculated."]}}]}}, "inhibitor_layers": {"Cu(111)": {"form": "a layer of SiC₆H₁₇N₂ from SiMe₂(NMe₂)₂, held by C–Cu bonds (SiMe₂(NMe₂)₂ → SiC₆H₁₇N₂* + ½ H₂)", "molecules_in_the_cell": 3, "molecules_per_nm2": 2.0, "height_Å": 6.1, "bonds_to_the_face": {"C–Cu": {"for_each_molecule": 1.7, "mean_Å": 2.16}, "N–Cu": {"for_each_molecule": 0.7, "mean_Å": 2.19}}, "share_of_the_face_hidden_from_above": 0.95, "widest_opening_from_above_Å": 1.1, "widest_opening_with_one_missing_Å": 5.5, "energy_of_adding_the_first_eV": {"r²SCAN+rVV10": -0.42, "rev-vdW-DF2": 0.03, "optB88-vdW": -0.05, "spread": "0.45 eV (107%)"}, "notes_on_the_results": {"doubts": ["By r²SCAN+rVV10 this form wouldn't be taken up in 100 s at 100 Pa and then stay for a second, between 100 and 300 °C, so the layer may not form.", "At 200 °C, with the inhibitor at 100 Pa and what it gives off at 0.1 Pa, this layer's free energy is about 1.4 eV a cell above that of the clean face, by r²SCAN+rVV10 and a lone molecule's thermal terms. So it would fill only with more of the inhibitor, or less of that gas."]}}, "HfO₂": {"form": "a layer of SiC₄H₁₂N from SiMe₂(NMe₂)₂, held by Si–O bonds, in place of some of the face's H (SiMe₂(NMe₂)₂ + H* → SiC₄H₁₂N* + C₂H₇N)", "molecules_in_the_cell": 2, "molecules_per_nm2": 1.7, "height_Å": 3.8, "bonds_to_the_face": {"Si–O": {"for_each_molecule": 1.0, "mean_Å": 1.63}}, "hydrogen_bonds": {"the face's O–H to its N": {"for_each_molecule": 1.0, "mean_Å": 1.73}}, "share_of_the_face_hidden_from_above": 0.65, "widest_opening_from_above_Å": 3.9, "widest_opening_with_one_missing_Å": 8.4, "face's_protons_left_in_the_cell": {"O–H": 6}, "energy_of_adding_the_first_eV": {"r²SCAN+rVV10": -1.39, "rev-vdW-DF2": -1.26, "optB88-vdW": -1.4, "HSE06-D3(BJ)": -1.47, "ωB97M-V": -1.35, "spread": "0.21 eV (15%)"}, "loss_by_heat": {"equation": "C₄H₁₂NOSi* + H* → C₄H₁₃NOSi", "note": "In r²SCAN+rVV10 its top is crossed far faster than this, and the rate is set by the escape of what leaves.", "reaction_energy_with_the_by_product_adsorbed_eV": {"r²SCAN+rVV10": 0.96, "rev-vdW-DF2": 1.02, "optB88-vdW": 0.99, "HSE06-D3(BJ)": 0.99, "ωB97M-V": 0.86, "spread": "0.16 eV (17%)"}, "reaction_energy_with_the_by_product_in_the_gas_eV": {"r²SCAN+rVV10": 2.64, "rev-vdW-DF2": 2.44, "optB88-vdW": 2.71, "HSE06-D3(BJ)": 2.67, "ωB97M-V": 2.68, "spread": "0.27 eV (10%)"}, "vibrations": "calculated", "log10_rate_per_molecule_per_second": {"r²SCAN+rVV10": [-11.4, -5.6, -1.7], "rev-vdW-DF2": [-9.0, -3.6, 0.0], "optB88-vdW": [-12.2, -6.2, -2.2], "HSE06-D3(BJ)": [-11.7, -5.9, -1.9], "ωB97M-V": [-11.9, -6.0, -2.0], "spread": [3.2, 2.6, 2.2]}}, "loss_by_H₂O": {"equation": "C₄H₁₂NOSi* + H₂O → C₄H₁₃NOSi + OH*", "note": "In r²SCAN+rVV10 its top is crossed far faster than this, and the rate is set by the escape of what leaves.", "reaction_energy_with_the_by_product_adsorbed_eV": {"r²SCAN+rVV10": -0.1, "rev-vdW-DF2": -0.01, "optB88-vdW": -0.12, "HSE06-D3(BJ)": -0.01, "ωB97M-V": -0.11, "spread": "0.11 eV (110%)"}, "reaction_energy_with_the_by_product_in_the_gas_eV": {"r²SCAN+rVV10": 0.99, "rev-vdW-DF2": 0.94, "optB88-vdW": 1.13, "HSE06-D3(BJ)": 1.14, "ωB97M-V": 1.01, "spread": "0.20 eV (20%)"}, "vibrations": "calculated", "log10_rate_per_molecule_per_second": {"r²SCAN+rVV10": [-3.0, -0.9, 0.6], "rev-vdW-DF2": [-2.5, -0.4, 0.9], "optB88-vdW": [-4.8, -2.3, -0.6], "HSE06-D3(BJ)": [-4.9, -2.4, -0.7], "ωB97M-V": [-3.3, -1.1, 0.4], "spread": [2.4, 2.0, 1.6]}}}}, "precursor_on_a_full_layer": {"Cu(111)": "It wasn't calculated, since this layer isn't shown to stay at any of these temperatures, by any of the methods.", "HfO₂": {"cell": "1.19 nm², with 139 atoms in the slab and its layer, 1×1 k-points and a cutoff of 540 eV", "not_searched": ["The clean face's reaction HfCp₂Cl₂ → HfC₁₀H₁₀Cl* + Cl* wasn't searched here.", "The clean face's reaction HfCp₂Cl₂ → Hf(C₅H₅)₂Cl* + Cl* wasn't searched here."], "whole_molecule": {"held_by": "no bond or hydrogen bond, going by distances", "shortest_distances_Å": {"its Cl to an inhibitor's H": 2.82}, "height_of_its_Hf_above_the_undisturbed_layer's_highest_heavy_atom_Å": 1.2, "bader_charge_of_the_bound_molecule_e": 0.0, "binding_energy_eV": {"r²SCAN+rVV10": -0.67, "rev-vdW-DF2": -0.61, "optB88-vdW": -0.89, "HSE06-D3(BJ)": -0.84, "ωB97M-V": -0.79, "spread": "0.28 eV (42%)"}, "vibrations": "estimated", "desorption": {"log10_prefactor_per_second_at_250_C": 17.6, "log10_rate_constant_per_second": {"r²SCAN+rVV10": [11.0, 12.3, "at once"], "rev-vdW-DF2": [11.7, 12.9, "at once"], "optB88-vdW": [8.4, 10.2, 11.4], "HSE06-D3(BJ)": [8.9, 10.6, 11.7], "ωB97M-V": [9.6, 11.2, 12.2], "spread": [3.3, 2.7, null]}}}}}, "precursor_on_a_layer_with_one_molecule_missing": {"Cu(111)": "It wasn't calculated, since this layer isn't shown to stay at any of these temperatures, by any of the methods.", "HfO₂": {"cell": "1.19 nm², with 122 atoms in the slab and its layer, 1×1 k-points and a cutoff of 540 eV", "not_searched": ["The clean face's reaction HfCp₂Cl₂ → HfC₁₀H₁₀Cl* + Cl* wasn't searched here.", "The clean face's reaction HfCp₂Cl₂ → Hf(C₅H₅)₂Cl* + Cl* wasn't searched here."], "whole_molecule": {"held_by": "hydrogen bonding of its Cl to the face's H", "shortest_distances_Å": {"its Cl to the face's H": 2.26}, "height_of_its_Hf_above_the_undisturbed_layer's_highest_heavy_atom_Å": -1.2, "bader_charge_of_the_bound_molecule_e": 0.0, "binding_energy_eV": {"r²SCAN+rVV10": -1.31, "rev-vdW-DF2": -1.18, "optB88-vdW": -1.55, "HSE06-D3(BJ)": -1.61, "ωB97M-V": -1.46, "spread": "0.43 eV (33%)"}, "vibrations": "estimated", "desorption": {"log10_prefactor_per_second_at_250_C": 17.6, "log10_rate_constant_per_second": {"r²SCAN+rVV10": [3.3, 6.1, 7.9], "rev-vdW-DF2": [4.9, 7.4, 9.0], "optB88-vdW": [0.5, 3.8, 6.0], "HSE06-D3(BJ)": [-0.2, 3.2, 5.5], "ωB97M-V": [1.5, 4.6, 6.7], "spread": [5.1, 4.2, 3.5]}}}, "other_reactions": [{"equation": "O–[C₄H₁₂NSi]* + HfCp₂Cl₂ → O–Hf(C₅H₅)₂Cl* + [C₄H₁₂NSi]Cl, where the inhibitor's group is in square brackets", "doubts": ["Some of these results are doubtful; see the notes after them."], "r²SCAN+rVV10": {"reaction_energy_with_the_by_product_in_the_gas_eV": 0.75}, "notes_on_the_results": {"doubts": ["Its saddle wasn't followed down to the reactants and the products.", "Other bonds changed too, or an inhibitor was pushed up, and the energies include that."]}}]}}, "comparison": {"about": "These are calculated steps on ideal slabs, and no forecast of whether or where a film grows, even where the methods agree. A rule that we built on such steps called 22 of 50 published cases of selective deposition rightly (44%), where always saying “no selectivity” gets 25. What follows comes from the same states as the rates above. The precursor's uptake is how often an empty site gains it for at least a second. Where the bound molecule stays that long, every collision is assumed to count, less any that a calculated saddle before that state turns back. Otherwise it's the collisions times the chance of its likeliest reaction that leaves its central atom there. It has a range where a product can fall back or carry that atom off, or where the whole molecule, if it ignored its neighbours, would fill most sites but leaves within a second, as the further step that uses that state up takes a second or no time. Where r²SCAN+rVV10 has a by-product leave within that second, its calculated exit is the further step, and gives no range. By our own criterion the inhibitor stays where a lone molecule takes the layer's form within 100 s at 100 Pa, and then can't return to the gas within a second. A form that loses an H to a metal, or an acidic one to a bare metallic nitride's N or a metal's adsorbed O (whose hop to the metal is assumed), stays instead unless it's over 0.2 eV uphill in free energy, with that H adsorbed or gone as H₂ at 0.1 Pa, and always where we lack the H's energy. The layer is then taken to be complete, unless heat removes one of its molecules, or takes one over the top of a scission on a metal (other than a β hydrogen's), within a second, which may only thin it, and the precursor then has no rate. Nor has it where a form that wouldn't last crosses such a top, or loses one of two fragments other than H, sooner than it returns to the gas. Otherwise, where no form stays the surface is taken to be clean, though a few molecules may still break there, and where only another form does, whose layer wasn't calculated, the precursor has no rate. A layer is full by our own cut-off on what a further molecule gains, and a missing molecule's site is as it was before the inhibitor came. Further bonds, cross-links and reactions of a molecule's leftover ligands are left out, and only a few sorts of loss were searched. A form that has given off a by-product is assumed not to return, though on a hydroxylated oxide it might, by taking a neighbouring OH's proton.", "the_inhibitor's_fate": {"Cu(111)": {"r²SCAN+rVV10": ["has no known fate (its layer's energies and a lone molecule's disagree)", "doesn't stay", "doesn't stay"], "rev-vdW-DF2": ["doesn't stay", "doesn't stay", "doesn't stay"], "optB88-vdW": ["doesn't stay", "doesn't stay", "doesn't stay"]}, "HfO₂": {"r²SCAN+rVV10": ["stays", "stays", "stays"], "rev-vdW-DF2": ["stays", "stays", "stays"], "optB88-vdW": ["stays", "stays", "stays"], "HSE06-D3(BJ)": ["stays", "stays", "stays"], "ωB97M-V": ["stays", "stays", "stays"]}}, "log10_of_the_precursor's_uptake_on_Cu(111)_over_that_on_HfO₂": {"without the inhibitor": {"r²SCAN+rVV10": ["-3.1 to 0.0", "-5.2 to 0.1", "-4.9 to 0.2"], "rev-vdW-DF2": ["-9.4 to -2.5", "-9.4 to -2.3", "-8.1 to -2.1"], "optB88-vdW": ["-9.2 to -2.0", "-10.7 to -2.6", "-9.9 to -2.9"], "spread": [6.3, 5.5, 5.0]}}, "at_250_C": {"the inhibitor": "By r²SCAN+rVV10, on Cu(111) the inhibitor doesn't stay, and on HfO₂ it stays. On HfO₂ H₂O removes a better-held molecule of the layer in about 10^1 s (C₄H₁₂NOSi* + H₂O → C₄H₁₃NOSi + OH*, +1.0 eV). What that leaves can differ from the calculated gap. On HfO₂ one more molecule would still lower the free energy, by about 0.7 eV, so a real layer may be denser, and may block better. On HfO₂ each of its molecules keeps a reactive group on its Si, whose further reactions are left out. The film's own surface is like HfO₂, so in this model further doses of the inhibitor would fare on the film as they do there.", "without the inhibitor": "By r²SCAN+rVV10, on Cu(111) the precursor is taken up by reacting (HfCp₂Cl₂ → C₁₀H₉Cl₂Hf* + H*, by C–H scission), at about 10^-1 s⁻¹, or at about 10^4 s⁻¹ if the product of another path (HfCp₂Cl₂ → Hf(C₅H₅)₂Cl* + Cl*), which can fall back, is used up at once. On Cu(111) that holds only if the H that it loses doesn't return, which is unlikely unless it reacts further, as the step is uphill in free energy even with that H gone as H₂. On HfO₂ the precursor is taken up by reacting (O–H* + HfCp₂Cl₂ → O–Hf(C₅H₅)₂Cl* + HCl), at about 10^4 s⁻¹. Its calculated uptake is left undecided between the two by r²SCAN+rVV10, but at least tenfold faster on HfO₂ by rev-vdW-DF2 and optB88-vdW."}}, "run_times": {"about": "Measured hours of all the calculations that this pair draws on, most of which other records share. A card is a GPU.", "programs": ["dft", "dft", "PET-MAD-S 1.6.0", "dft-python", "simple-dftd3 1.7"], "r²SCAN+rVV10": {"core_hours": 1716.52, "card_hours": 0.29}, "rev-vdW-DF2": {"core_hours": 93.96}, "optB88-vdW": {"core_hours": 102.23}, "HSE06-D3(BJ)": {"core_hours": 79.15, "card_hours": 0.37}, "ωB97M-V": {"core_hours": 354.12, "card_hours": 0.74}, "searches, and other runs": {"core_hours": 733.19, "card_hours": 0.35}}}